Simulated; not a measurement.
{"material": "amorphous Al₅₂B₄₈ oxynitride with 24% N", "nominal_atomic_percent": {"Al": 22.23, "B": 20.52, "N": 13.74, "O": 43.51}, "how_its_cells_were_made": "The learned potential PET-MAD-S 1.6 cooled 6 melts of about 101 atoms (starting temperature 3300 to 3800 K) at 91 to 110 K/ps, with its pressure corrected to DFT's, to 45% of their starting temperature, and then to 300 K in a few ps. VASP, in r²SCAN+rVV10 without spin, then relaxed each glass's atoms and volume at 0 K. Springs kept the hot anions from pairing. So fast a quench leaves more disorder than a real glass has, and the composition may really crystallise or unmix.", "cell": "Number 1 of 6. One cell's values scatter about the glass's.", "atoms_in_the_cell": {"Al": 23, "B": 21, "N": 14, "O": 45}, "structure": {"method": "A learned potential's quench, last relaxed in r²SCAN+rVV10 by our DFT code.", "cubic_cell_side_angstrom": 10.449, "positions_angstrom": {"Al": [[1.85, 6.71, 1.03], [0.11, 3.59, 4.21], [8.8, 1.04, 5.46], [3.76, 4.69, 3.17], [5.89, 7.47, 7.06], [1.24, 0.98, 4.21], [6.74, 9.14, 0.3], [6.63, 3.89, 1.72], [7.33, 10.33, 8.06], [7.88, 2.29, 3.46], [0.86, 4.05, 7.02], [5.69, 1.47, 9.55], [3.6, 10.02, 0.04], [6.54, 5.39, 4.39], [9.26, 3.91, 1.31], [6.39, 9.85, 3.68], [8.04, 7.41, 5.08], [3.04, 2.64, 5.53], [4.87, 7.81, 4.28], [8.55, 1.13, 0.37], [0.44, 3.15, 9.55], [3.39, 3.01, 8.24], [3.68, 2.73, 0.47]], "B": [[8.81, 7.86, 9.2], [5.55, 3.14, 4.61], [1.95, 9.13, 2.21], [8.62, 9.6, 2.24], [9.7, 9.93, 7.72], [7.09, 5.54, 7.39], [10.12, 1.31, 8.16], [9.68, 9.25, 4.5], [1.61, 5.56, 4.98], [0.05, 5.95, 9.33], [1.24, 2.56, 1.84], [8.0, 4.39, 9.22], [5.99, 5.64, 9.57], [5.38, 1.83, 6.76], [2.51, 7.52, 8.74], [4.42, 7.46, 10.34], [3.19, 6.94, 6.47], [8.68, 5.43, 2.84], [4.35, 5.26, 0.95], [3.35, 10.24, 3.94], [1.66, 9.8, 8.48]], "N": [[8.88, 0.65, 7.27], [4.23, 3.49, 4.47], [6.61, 3.68, 3.71], [4.78, 4.01, 1.48], [9.82, 4.64, 2.91], [4.95, 8.71, 0.05], [4.52, 9.52, 3.69], [6.15, 6.15, 8.28], [0.53, 0.03, 7.96], [7.53, 0.66, 4.2], [4.98, 6.13, 0.02], [7.01, 6.17, 6.07], [7.96, 2.51, 1.55], [7.12, 0.34, 9.9]], "O": [[7.98, 4.56, 7.86], [3.04, 0.92, 4.68], [9.24, 8.87, 3.25], [0.51, 6.15, 0.15], [4.36, 7.52, 6.02], [6.58, 8.28, 4.54], [2.03, 9.86, 3.45], [8.06, 6.23, 3.77], [2.2, 6.64, 5.61], [2.56, 2.51, 1.8], [4.47, 1.08, 0.35], [1.27, 2.53, 5.24], [2.91, 7.4, 10.09], [2.82, 10.33, 8.95], [9.82, 1.55, 9.59], [7.9, 7.93, 10.18], [2.29, 9.8, 1.12], [0.43, 3.18, 0.9], [4.79, 3.0, 9.31], [6.05, 1.22, 7.78], [9.29, 10.35, 1.39], [0.45, 4.97, 5.55], [0.57, 2.08, 2.95], [0.19, 2.62, 7.77], [9.39, 8.41, 5.53], [7.2, 9.36, 2.06], [8.94, 8.98, 8.36], [2.09, 4.97, 3.89], [9.52, 6.75, 8.81], [10.26, 0.05, 4.79], [3.16, 6.75, 7.84], [6.46, 9.02, 7.36], [9.12, 4.05, 9.91], [0.63, 4.94, 8.58], [4.01, 1.92, 6.92], [1.6, 7.84, 2.3], [7.88, 5.21, 1.7], [3.15, 5.66, 1.59], [6.84, 4.59, 9.98], [1.56, 8.39, 8.38], [4.98, 6.11, 3.72], [6.04, 2.41, 5.75], [2.62, 3.9, 6.95], [9.13, 2.64, 4.77], [2.3, 2.92, 9.61]]}}, "density": {"method": "The volume that VASP's r²SCAN+rVV10 gave after the learned potential's quench.", "known_error": "It was 4% from the measured density (root mean square) in 45 oxide glasses and dense films.", "g_per_cm3": 2.57}, "thermal_conductivity": {"method": "Calculated by the harmonic theory of Allen and Feldman, in r²SCAN+rVV10 without spin, by our plane-wave PAW DFT code. That relaxed the cell's atoms again at its volume, to 0.003 eV/Å, and found its force constants by perturbation theory, at 500 eV and Γ. They were interpolated to 4×4×4 wavevectors, with the long-ranged forces of the Born charges. A mode's diffusivity sums its couplings to the others by the heat flux, and we gave that sum's delta function a Gaussian's standard deviation of 1.8 meV, which is four spacings of the lower half of the modes. The modes have Bose–Einstein statistics, and the structure is frozen at every temperature. Anharmonicity, the long free paths of sound waves, any electrons' heat and a film's interfaces are left out.", "known_error": "It usually reads low, and it failed its check on films. For about 55 bulk oxide glasses at room temperature, it gave a median 0.8 of the measured value, and 0.65 to 1.1 for eight in ten. About a quarter of those were measured as diffusivities, which we multiplied by our own heat capacities. For 19 oxide and nitride films the median was 0.8 too, but that range was 0.5 to 1.6, and it predicted the changes between one laboratory's films no better than assuming none. In–Zn and In–Ga–Zn oxides read 0.45 to 0.75, and no oxide of Hf or Zr could be checked. Other temperatures are nearly unchecked, and the cold values can be much lower still, as Si₃N₄'s was at 100 K.", "at_300_k_w_per_m_k": 0.979, "along_x_y_and_z_at_300_k_w_per_m_k": [1.01, 0.916, 1.01], "by_temperature_w_per_m_k": {"100 K": 0.409, "150 K": 0.614, "200 K": 0.771, "250 K": 0.89, "300 K": 0.979, "400 K": 1.1, "500 K": 1.18, "600 K": 1.23}}, "dielectric_response": {"method": "Perturbation theory in r²SCAN+rVV10 by our DFT code, on a shifted 2×2×2 mesh, with the ions' part from the harmonic modes at Γ. One soft mode can dominate that part in a cell.", "known_error": "These weren't themselves checked against measurements. In 356 oxide cells both constants were a median 2% above those of a method in VASP, whose static constant erred by about 25% against measured oxides. That one was 1.6 to 1.8 times too high for five of nine films with much La or Zr, and only 0.4 to 0.6 of the four highest measured constants, those of Nb₂O₅, SrTa₂O₆, LaLuO₃ and a bismuth borate.", "electronic_dielectric_constant": 2.82, "static_dielectric_constant": 6.14, "mean_born_charges_e": {"Al": 2.7, "B": 2.15, "N": -2.04, "O": -1.75}}, "run_times": ["r²SCAN+rVV10 relaxation, perturbation theory with a field and Allen–Feldman sums in our DFT code (103 atoms): 419 s on 16 vCPUs (AMD EPYC)."]}